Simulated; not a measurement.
{"material": "ZnS with Ca on 41.7% of the cation sites, stress-free", "wanted": "its permittivity, stiffness and piezoelectric constants", "series": ["ZnS with 20 X on cation sites, in a cell of 48 formula units, stress-free: the element X changes", "ZnS with n Ca on cation sites, in a cell of 48 formula units, stress-free: the number n changes"], "method": "Plane-wave PAW DFT in our DFT code, at 0 K, in a neutral periodic cell of 48 formula units, Zn28Ca20S48, with a smooth cutoff centred at 570 eV (510 in HSE06). Structures were searched with the learned potential PET-MAD, and relaxed on the forces of r²SCAN+rVV10. The cations are in one fixed quasi-random arrangement. The cell's a and c are relaxed, and it keeps its hexagonal shape. Values in r²SCAN, PBEsol, LDA and HSE06 are each relaxed again in that functional, on its own lattice. Gaps are between the last filled and the first empty level on four k-points that include Γ, after a search for lower electronic states. Optical permittivities and Born charges are by perturbation theory, on k-points that our DFT code refines. The ions' harmonic response, the stiffness and the Berry phases are by finite differences on a shifted 2×2×2 k-mesh, and in HSE06 on those four points.", "definitions": "Permittivities are relative and at fixed strain, stiffnesses are at fixed field, and piezoelectric constants are the proper ones. All are those of one domain, with no part from moving walls, hopping defects or a change of phase. Axis 3 is c, from a cation to the anion that it bonds along c, and the tensors are averaged about it. d33f = e33/C33 and e31f = e31 − e33·C13/C33 are a clamped film's, kt² = e33²/(e33² + ε₀·ε33·C33), and the sound speed is the longitudinal one at open circuit. The effective polar frequency is that at which one vibration with all the Born charges' strength would give the ions' part of the permittivity. The shifts are means along axis 3, for a field or a strain along it, and linearity is tested only there. Coordinations are Hoppe's effective ones.", "known_errors": ["Mean errors of r²SCAN+rVV10 against measurements at room temperature, with marks that were set beforehand: undoped wurtzites' stiffness, 5% on 15 values (mark 10%); undoped wurtzites' piezoelectric constants, 17% on 6 values (mark 20%); undoped wurtzites' static permittivity, 8% on 5 values (mark 15%); d33 in wurtzite alloys other than AlScN, 57% on 4 values (mark 30%), which misses; their gain in d33, 37% on 6 changes with doping (mark 50%); wurtzites' optical permittivity, 12% on 11 values (mark 10%) and 37% on 5 changes with doping (mark 50%), which misses.", "Most alloys' measured values are films' or resonators', and laboratories differ by up to about half, so that error may not all be the method's. Strained films, GaN's piezoelectric constants and hosts other than AlN, GaN and ZnO weren't checked against measurements.", "Against denser k-meshes, in three alloys, the semilocal permittivities, stiffnesses and e33 moved by 0.2% at most, and the shears' e by under 2%.", "In 8 polar cells VASP, along our DFT code's patterns of shifts, differed on average by 12.6% in the ions' part of ε33, 1.2% in e33 and 0.3% in C33.", "In 12 nitride alloys, the standard deviation between two or three quasi-random arrangements was 0 to 8% in e33, 1 to 12% in d33f and 0 to 5% in ε33."], "doubts": ["Some of these results are doubtful; see the notes after them."], "phases": {"wurtzite": {"static_permittivity_33": {"r²SCAN+rVV10": 11.51, "r²SCAN": 11.5, "PBEsol": 12.07, "LDA": 12.08, "HSE06": 11.21}, "static_permittivity_11": {"r²SCAN+rVV10": 9.31, "r²SCAN": 9.23, "PBEsol": 9.81, "LDA": 9.57, "HSE06": 8.95}, "optical_permittivity_33": {"r²SCAN+rVV10": 4.84, "r²SCAN": 4.76, "PBEsol": 5.39, "LDA": 5.58, "HSE06": 4.52}, "optical_permittivity_11": {"r²SCAN+rVV10": 4.71, "r²SCAN": 4.62, "PBEsol": 5.19, "LDA": 5.39, "HSE06": 4.38}, "e33_C_per_m2": {"r²SCAN+rVV10": 1.22, "r²SCAN": 1.2, "PBEsol": 1.17, "LDA": 1.25, "HSE06": 1.24}, "e31_C_per_m2": {"r²SCAN+rVV10": -0.24, "r²SCAN": -0.19, "PBEsol": -0.18, "LDA": -0.29, "HSE06": -0.16}, "e15_C_per_m2": {"r²SCAN+rVV10": -0.1, "r²SCAN": -0.1, "PBEsol": -0.09, "LDA": -0.11, "HSE06": -0.09}, "d33_pm_per_V": {"r²SCAN+rVV10": 48.4, "r²SCAN": 43.1, "PBEsol": 45.4, "LDA": 57.7, "HSE06": 49.1}, "d31_pm_per_V": {"r²SCAN+rVV10": -22.0, "r²SCAN": -18.0, "PBEsol": -20.4, "LDA": -25.9, "HSE06": -19.2}, "d15_pm_per_V": {"r²SCAN+rVV10": -6.0, "r²SCAN": -5.4, "PBEsol": -5.6, "LDA": -6.3, "HSE06": -4.5}, "d33f_pm_per_V": {"r²SCAN+rVV10": 19.71, "r²SCAN": 19.75, "PBEsol": 19.7, "LDA": 22.42, "HSE06": 22.67}, "e31f_C_per_m2": {"r²SCAN+rVV10": -1.03, "r²SCAN": -0.97, "PBEsol": -0.92, "LDA": -1.15, "HSE06": -1.01}, "thickness_coupling_kt2_percent": {"r²SCAN+rVV10": 19.0, "r²SCAN": 18.8, "PBEsol": 17.8, "LDA": 20.8, "HSE06": 22.1}, "C33_GPa": {"r²SCAN+rVV10": 62, "r²SCAN": 61, "PBEsol": 60, "LDA": 56, "HSE06": 55}, "C11_GPa": {"r²SCAN+rVV10": 58, "r²SCAN": 63, "PBEsol": 55, "LDA": 56, "HSE06": 64}, "C12_GPa": {"r²SCAN+rVV10": 42, "r²SCAN": 42, "PBEsol": 37, "LDA": 40, "HSE06": 41}, "C13_GPa": {"r²SCAN+rVV10": 40, "r²SCAN": 39, "PBEsol": 38, "LDA": 38, "HSE06": 38}, "C44_GPa": {"r²SCAN+rVV10": 17, "r²SCAN": 19, "PBEsol": 17, "LDA": 17, "HSE06": 19}, "sound_speed_along_c_km_per_s": {"r²SCAN+rVV10": 4.92, "r²SCAN": 4.91, "PBEsol": 4.78, "LDA": 4.61, "HSE06": 4.8}, "gap_eV": {"r²SCAN+rVV10": 2.68, "r²SCAN": 2.71, "PBEsol": 2.16, "LDA": 2.11, "HSE06": 3.28}, "lattice_constants_A": {"r²SCAN+rVV10": [4.163, 6.121], "r²SCAN": [4.186, 6.155], "PBEsol": [4.145, 6.101], "LDA": [4.086, 6.017], "HSE06": [4.201, 6.204]}, "what_explains_them_in_r²SCAN+rVV10": {"c_over_a": 1.471, "mean_u": 0.4073, "least_and_most_buckling_of_a_column_A": [0.21, 0.81], "volume_per_cation_site_A3": 45.93, "density_g_per_cm3": 3.142, "by_element": {"Zn": {"coordination": 3.8, "bond_A": 2.351, "bader_charge_e": 0.96, "born_charge_11_33_e": [1.97, 1.97], "shift_against_S_pm_per_MV_per_cm": 0.5, "shift_against_S_pm_per_percent_of_strain": 1.09}, "Ca": {"coordination": 4.5, "bond_A": 2.722, "bader_charge_e": 1.51, "born_charge_11_33_e": [2.11, 2.43], "shift_against_S_pm_per_MV_per_cm": 1.12, "shift_against_S_pm_per_percent_of_strain": 3.44}, "S": {"coordination": 3.5, "bond_A": 2.438, "bader_charge_e": -1.19, "born_charge_11_33_e": [-2.02, -2.16]}}, "largest_shear_stress_that_the_held_shape_leaves_GPa": 0.5, "effective_polar_frequency_11_33_per_cm": [222, 199], "ions'_part_of_the_permittivity_33": {"linear": 6.67, "between fields of ±1 MV/cm": 6.71}, "with_the_ions_clamped": {"e33_C_per_m2": -0.39, "C33_GPa": 132}, "ions'_part_of_e33_C_per_m2": {"linear": 1.61, "between strains of ±0.5%": 1.61}}}}, "changes": {"from": "ZnS, stress-free", "the wurtzite phase's static permittivity along c": {"r²SCAN+rVV10": 2.88, "r²SCAN": 2.74, "PBEsol": 2.87, "LDA": 3.09, "HSE06": 2.6, "methods_agree_on_the_sign": "yes"}, "the wurtzite phase's e33, in C/m²": {"r²SCAN+rVV10": 1.01, "r²SCAN": 1.04, "PBEsol": 1.0, "LDA": 1.06, "HSE06": 1.08, "methods_agree_on_the_sign": "yes"}, "the wurtzite phase's d33 with its plane clamped, in pm/V": {"r²SCAN+rVV10": 18.36, "r²SCAN": 18.69, "PBEsol": 18.57, "LDA": 21.25, "HSE06": 21.59, "methods_agree_on_the_sign": "yes"}, "the wurtzite phase's thickness coupling kt², in %": {"r²SCAN+rVV10": 18.6, "r²SCAN": 18.6, "PBEsol": 17.6, "LDA": 20.5, "HSE06": 21.9, "methods_agree_on_the_sign": "yes"}, "the wurtzite phase's C33, in GPa": {"r²SCAN+rVV10": -93, "r²SCAN": -91, "PBEsol": -90, "LDA": -108, "HSE06": -88, "methods_agree_on_the_sign": "yes"}}, "r²SCAN+rVV10_structure_of_the_wurtzite_phase": {"cell_A": [[12.488, 0.0, 0.0], [0.0, 14.42, 0.0], [0.0, 0.0, 12.243]], "fractional_positions": {"Zn": "0.0118 0.0222 0.9956; 0.1801 0.2275 0.0020; 0.9853 0.0059 0.5154; 0.0991 0.2688 0.5225; 0.9932 0.1688 0.7608; 0.1548 0.4076 0.7649; 0.9922 0.6743 0.2746; 0.1675 0.9338 0.2731; 0.9833 0.4925 0.5235; 0.9946 0.6802 0.7458; 0.1599 0.9212 0.7540; 0.3588 0.1699 0.2768; 0.5057 0.3969 0.2702; 0.5323 0.2394 0.5164; 0.4869 0.7431 0.0191; 0.5327 0.9247 0.2693; 0.4754 0.8848 0.7606; 0.8521 0.2622 0.0097; 0.6962 0.0042 0.5220; 0.8228 0.2483 0.5219; 0.6975 0.1626 0.7688; 0.8336 0.4187 0.7592; 0.6563 0.4875 0.0083; 0.8404 0.9071 0.2607; 0.6863 0.5021 0.5091; 0.8295 0.7417 0.5133; 0.6610 0.6655 0.7656; 0.8538 0.9235 0.7543", "Ca": "0.0182 0.1498 0.2567; 0.1488 0.3947 0.2119; 0.9982 0.5008 0.9642; 0.0564 0.8165 0.0619; 0.1501 0.7667 0.4744; 0.3443 0.9990 0.0184; 0.5080 0.2513 0.9679; 0.3561 0.0063 0.4706; 0.3317 0.1598 0.7034; 0.5122 0.4180 0.7036; 0.3389 0.4943 0.9997; 0.3227 0.6632 0.2283; 0.3186 0.4739 0.4705; 0.5152 0.7421 0.4700; 0.3124 0.6697 0.7521; 0.6853 0.9892 0.9624; 0.6913 0.1671 0.2259; 0.8455 0.4440 0.2630; 0.8269 0.7414 0.9491; 0.6761 0.6671 0.2081", "S": "0.0047 0.9781 0.1856; 0.2021 0.2151 0.1913; 0.9738 0.1641 0.4669; 0.1160 0.4048 0.4355; 0.0042 0.0107 0.7027; 0.1400 0.2557 0.7003; 0.0052 0.1757 0.9526; 0.1655 0.3867 0.9623; 0.0137 0.5378 0.1812; 0.1514 0.7714 0.2494; 0.9775 0.6495 0.4620; 0.1499 0.9584 0.4545; 0.9980 0.5007 0.7172; 0.1378 0.7701 0.6919; 0.0212 0.6756 0.9290; 0.1611 0.9412 0.9409; 0.3539 0.0010 0.2414; 0.4993 0.2483 0.1973; 0.3561 0.1963 0.4688; 0.5323 0.4045 0.4678; 0.3349 0.9678 0.6916; 0.5359 0.2297 0.7120; 0.3263 0.1636 0.9225; 0.5148 0.4276 0.9203; 0.3446 0.4739 0.2297; 0.4996 0.7709 0.2153; 0.3256 0.6595 0.4591; 0.5483 0.9257 0.4574; 0.3053 0.4834 0.7035; 0.5134 0.7393 0.6960; 0.3231 0.6791 0.9868; 0.5058 0.8904 0.9438; 0.6881 0.9804 0.1891; 0.8716 0.2706 0.1959; 0.6829 0.1594 0.4548; 0.8311 0.4062 0.4757; 0.6933 0.0034 0.7171; 0.8393 0.2555 0.7121; 0.7031 0.1720 0.9659; 0.8128 0.4122 0.9486; 0.6458 0.4826 0.1960; 0.8628 0.7603 0.1808; 0.6980 0.6492 0.4311; 0.8435 0.9084 0.4551; 0.6967 0.5185 0.6983; 0.8252 0.7559 0.7098; 0.6414 0.6519 0.9642; 0.8787 0.9182 0.9425"}}, "notes_on_the_results": {"doubts": ["The wurtzite phase's softest strain has a modulus of 6 GPa in r²SCAN+rVV10, 10 GPa in r²SCAN, 7 GPa in PBEsol, 4 GPa in LDA and 11 GPa in HSE06, so the constants d that involve it are uncertain."]}, "run_times": ["one phase's search with PET-MAD, and its r²SCAN+rVV10 relaxations in our DFT code, 2 runs (96 atoms): 232 to 591 s each on 8 vCPUs (AMD EPYC, Intel Xeon).", "r²SCAN+rVV10 relaxations and responses to fields and strains, for 1 phase, in our DFT code (96 atoms): 7,093 s on 16 vCPUs (AMD EPYC).", "the phases relaxed again in r²SCAN, in our DFT code, with steps from PET-MAD (96 atoms): 147 s on 8 vCPUs (Intel Xeon).", "r²SCAN relaxations and responses to fields and strains, for 1 phase, in our DFT code (96 atoms): 3,188 s on 16 vCPUs (AMD EPYC).", "the phases relaxed again in PBEsol, in our DFT code, with steps from PET-MAD (96 atoms): 110 s on 8 vCPUs (AMD EPYC).", "PBEsol relaxations and responses to fields and strains, for 1 phase, in our DFT code (96 atoms): 3,253 s on 16 vCPUs (AMD EPYC).", "the phases relaxed again in LDA, in our DFT code, with steps from PET-MAD (96 atoms): 214 s on 8 vCPUs (Intel Xeon).", "LDA relaxations and responses to fields and strains, for 1 phase, in our DFT code (96 atoms): 5,733 s on 16 vCPUs (Intel Xeon).", "HSE06 relaxations and responses to fields and strains, for 1 phase, in our DFT code (96 atoms): 466 s on one H100."]}